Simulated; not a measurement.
{"formula": "Nd2Te3", "space_group": "Pnma", "property": "an insulator's quasiparticle gap, as photoemission measures it", "method": {"name": "a repeat of G₀W₀, starting from the crystal as relaxed in r²SCAN+rVV10", "program": "Our DFT code for the ground state", "settings": {"start": "r²SCAN"}, "as_run": ["VASP couldn't repeat G₀W₀ from r²SCAN. VASP has no PAW file for GW of Nd."], "the_first_calculation_in_general": "One step of many-body perturbation theory corrects a starting functional's band edges for screened exchange and correlation. Excitons, phonons and spin–orbit coupling, which usually lower absorption edges, are left out. Started from r²SCAN it averaged 0.1 eV above 24 simple solids' measured gaps, and started from HSE06 0.3, scattering by 0.2. From r²SCAN, shallow filled d levels left gaps too narrow, by 1.4 eV in CuCl and 0.5 in ZnO, probably partly because our basis is incomplete. Our DFT code calculates the quasiparticle levels. Our own scripts extrapolate them in plane waves and k-points, interpolate the corrections onto the crystal's denser bands, and for heavy atoms may estimate spin–orbit coupling from its effect in r²SCAN.", "caveats": ["Our PAW files hold the 4f electrons of Nd in the core, as those of a trivalent ion, so its 4f moments and levels are left out unless a method treats that shell by name."]}, "structure": {"cell": {"a": 12.294, "b": 4.411, "c": 11.982}, "sites": [["Nd", "4c", 0.0166, 0.25, 0.1874], ["Nd", "4c", 0.1961, 0.25, 0.4985], ["Te", "4c", 0.1193, 0.25, 0.9428], ["Te", "4c", 0.2748, 0.25, 0.1982], ["Te", "4c", 0.4569, 0.25, 0.8764]], "relaxed_in": "r²SCAN+rVV10", "starting_structure": "a measured one from the Crystallography Open Database"}, "values": {}, "notes_on_the_results": {"notes": ["VASP couldn't repeat G₀W₀ from r²SCAN. VASP has no PAW file for GW of Nd."]}}